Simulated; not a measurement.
{"formula": "Cs3Sr2PuO6", "space_group": "C2/m", "property": "relaxed structure and formation energy", "method": {"name": "r²SCAN", "program": "dft", "known_error": "On compounds of Pa to Cm in our tests, with or without rVV10, it missed over 50 measured formation enthalpies by 0.07 to 0.08 eV per atom and 147 volumes by 2.2% on average."}, "notes": ["A learned potential took the relaxation's first steps, and DFT finished it. No distortion of lower symmetry was looked for, except any that an order of spins or orbitals brings, so the crystal may be unstable against one.", "The values with spin–orbit coupling rest on a further run, with no atom moved and the spins started along c. All the others leave it out. With Pa to Cm we haven't tested the coupling's effect on the formation energy against measurement, and it can differ much between functionals and between programs.", "The hull is built from a list of measured and predicted phases of these elements, in the same method. Most of those were relaxed by a learned potential and then loosely by DFT, which in a few left the potential's cell as it was.", "In our tests the cohesive energies of Th to Cm missed by up to 1 eV per atom.", "The density takes Pu's mass number as 244.", "A label such as Cs1 counts that element's sites, in the structure's order.", "The formation energy is relative to bcc Cs, fcc Sr (ferromagnetic in r²SCAN, unlike the real metal; the moments lower that metal by about 8 meV per Sr atom), distorted δ-Pu (not its usual form, antiferromagnetic in r²SCAN, unlike the real metal) and O₂ molecules.", "Our list of phases has no other structure of this formula, so none was compared.", "A partly filled 5f shell has several states in r²SCAN, and a calculation can end in one that is up to 0.1 eV per atom above the lowest, with another gap and another ranking of the magnetic orders.", "The moments on plutonium are the spins alone, without the orbital moment, which opposes the spin and is usually as large or larger. The real moments on plutonium, and their order, may be quite different, or they may vanish.", "Plutonium has no stable isotope, so this crystal is radioactive.", "Its gap is called direct or indirect in the zone of the magnetic cell, which is twice as large as the crystal's primitive cell and folds its bands. r²SCAN puts the filled 5f levels of plutonium too high and the empty ones too low, so the real gap may be much wider than r²SCAN's, as it was by 1.5 to 2 eV in our tests of three dioxides.", "r²SCAN can choose the wrong magnetic order, or give one to a crystal that really has none."], "values": {"formation_energy_eV_per_atom": -2.514, "energy_above_hull_meV_per_atom": 0, "cohesive_energy_eV_per_atom": 4.67, "band_gap_eV": 1.36, "gap_is_direct": true, "least_direct_gap_eV": 1.36, "density_g_per_cm3": 6.3, "volume_Å3_per_atom": 20.07, "magnetic_order": "antiferromagnetic", "kind_of_order_is_decided_in_this_method": true, "net_moment_μB_per_formula_unit": 0.0, "formation_energy_with_spin_orbit_eV_per_atom": -2.544, "band_gap_with_spin_orbit_eV": 1.35, "dimensions_of_bonding": 3, "is_polar": false, "nearest_neighbours_Å": {"Pu–O": 2.17, "Sr–O": 2.56, "Cs–O": 3.0}, "neighbours": {"Cs1": "6 O (4 at 3.01 and 2 at 3.27 Å)", "Cs2": "6 O (2 at 3.00, 2 at 3.01 and 2 at 3.30 Å)", "Sr": "6 O (2 at 2.56, 2 at 2.57 and 2 at 2.58 Å) [SrO₆ octahedron, angles 71 to 101°]", "Pu": "6 O (4 at 2.17 and 2 at 2.19 Å) [PuO₆ octahedron, angles 86 to 94°]", "O1": "1 Pu at 2.19 Å, 2 Sr at 2.58 Å and 3 Cs (2 at 3.00 and 1 at 3.27 Å)", "O2": "1 Pu at 2.17 Å, 2 Sr at 2.56 and 2.57 Å and 3 Cs (2 at 3.01 and 1 at 3.30 Å)"}, "shortest_distances_of_other_pairs_Å": {"Cs–Cs": 3.66, "Sr–Sr": 3.68, "Sr–Pu": 3.69}, "lowest_mixture_of_other_formulas": [{"formula": "Cs6PuO6", "space_group": "R-3", "share_of_atoms": 0.542, "formation_energy_eV_per_atom": -1.924, "structure_is_by_analogy": true}, {"formula": "Sr2PuO4", "space_group": "Pbam", "share_of_atoms": 0.292, "formation_energy_eV_per_atom": -3.273, "structure_is_by_analogy": true}, {"formula": "SrO", "space_group": "Fm-3m", "share_of_atoms": 0.167, "formation_energy_eV_per_atom": -2.976, "structure_is_from": "the Materials Project"}], "energy_above_that_mixture_meV_per_atom": -22}, "structure": {"cell": {"a": 6.387, "b": 11.049, "c": 7.141, "beta": 107.12}, "sites": [["Cs", "2a", 0, 0, 0], ["Cs", "4g", 0, 0.3314, 0], ["Sr", "4h", 0, 0.1664, 0.5], ["Pu", "2d", 0, 0.5, 0.5], ["O", "4i", 0.2696, 0, 0.6749], ["O", "8j", 0.2006, 0.3564, 0.6702]], "relaxed_in": "r²SCAN", "before_relaxation": {"source": "a calculated one from the Alexandria database", "space_group": "C2/m", "cell": {"a": 6.441, "b": 11.138, "c": 7.195, "beta": 107.11}, "sites": [["Cs", "2a", 0, 0, 0], ["Cs", "4g", 0, 0.3318, 0], ["Sr", "4h", 0, 0.1662, 0.5], ["Pu", "2d", 0, 0.5, 0.5], ["O", "4i", 0.2701, 0, 0.6756], ["O", "8j", 0.1999, 0.3572, 0.6698]]}}, "notes_on_the_results": {"notes": ["Through its 6 O, Sr shares edges with 3 Sr and 3 Pu. Through its 6 O, Pu shares edges with 6 Sr. That count leaves out Cs.", "The relaxed crystal is itself among the listed phases, one from Alexandria."]}, "run_times": {"relaxation_and_ground_state": ["The learned potential PET-OMat, first guess at the structure, which DFT may not use (12 atoms): 10 s on 4 vCPUs (Intel Xeon).", "r²SCAN single point, 7 runs (12 atoms): from 26 s (84 k-points, light settings) to 57 s (90 k-points, spin-polarised, light settings) on 4 vCPUs (Intel Xeon), summing to 5.4 min.", "r²SCAN single point, 14 runs (spin-polarised): from 22 s (12 atoms, 36 k-points) to 14 min (24 atoms, 90 k-points) on 16 vCPUs, summing to 30 min.", "r²SCAN relaxation (12 atoms, 84 k-points, spin-polarised, 8 steps): 51 s on 16 vCPUs (AMD EPYC).", "r²SCAN single point with band energies, 3 runs (24 atoms, spin-polarised): from 6.0 min (18 k-points, bands at 10 k-points) to 9.6 min (90 k-points, bands at 24 k-points) on 16 vCPUs, summing to 23 min.", "r²SCAN+SOC single point with band energies (24 atoms, 18 k-points, bands at 10 k-points): 21 min on 16 vCPUs (Intel Xeon).", "Together these used 20 vCPU-hours."]}}